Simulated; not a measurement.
{"formula": "SrFe(AsO4)2", "space_group": "C2/m", "property": "surface energy and band edges", "of": {"face": "(1 0 1)", "terminations": ["O, with O at 0.10 Å, O at 0.19 Å and 2 O at 0.33 Å beneath it as cut", "O, with 2 O at 0.15 Å beneath it as cut"]}, "method": {"name": "r²SCAN+U (U = 2.5 eV on Fe) on a slab", "program": "dft"}, "notes": ["The cut parts a slightly buckled plane of atoms, and a face that ends in the whole plane can have very different values.", "The cut breaks 6.5 Sr–O (2.62 Å), 1.6 As–O (1.72 Å) and 1.6 Fe–O (1.82 Å) bonds per nm², besides 6.5 Sr–O (3.16 Å) contacts, for the two new faces together.", "The slab's two sides differ, so its energy and stress are their means, and any pair of numbers is in the order of the terminations.", "In the slab's middle, the orbitals that have a U started from the crystal's own filling. Near its faces they went on from a thinner slab's, which had started from that too. The free atoms were slightly shaken. The outer ions' other fillings weren't searched, and one may lie lower.", "The slab is bare and stoichiometric. A learned potential (PET-OMat) chose its cut and starting positions, from which r²SCAN+U relaxed it, with its middle held.", "The remaining notes are on the crystal's structure and ground state.", "In our tests on oxides, the gap in r²SCAN with a U missed measured ones by 0.5 eV on average, and was about as often too wide as too narrow.", "r²SCAN+U can choose the wrong magnetic order, or give one to a crystal that really has none."], "caution": "Some of these results are doubtful; see the notes after them.", "structure": {"cell": {"a": 7.859, "b": 5.463, "c": 7.475, "beta": 95.24}, "sites": [["Sr", "2a", 0, 0, 0], ["Fe", "2c", 0, 0, 0.5], ["As", "4i", 0.3756, 0, 0.7147], ["O", "4i", 0.2323, 0, 0.5273], ["O", "4i", 0.3059, 0, 0.917], ["O", "8j", 0.0031, 0.2452, 0.3021]], "relaxed_in": "r²SCAN+U (U = 2.5 eV on Fe)", "starting_structure": "a guess, made by putting other elements into a structure that a learned potential had relaxed, and scaling its cell", "slab": {"atoms": 168, "thickness_A": 18.1, "surface_cell": {"a": 10.93, "b": 11.33, "gamma": 90.0}}}, "values": {"mean_surface_energy_J_per_m2": null, "ionisation_energy_eV": null, "electron_affinity_eV": null}, "ground_state": {"method": "r²SCAN+U", "program": "dft", "energy_above_hull_meV_per_atom": 92, "magnetic_order": "antiferromagnetic"}, "notes_on_the_results": {"notes": ["The slab, or the cell that it's set against, may not have kept the crystal's state of spins and orbitals. So its figures are unreliable, and none is given as a value."], "on_the_method": {"known_error": "None applies, since it gives no value."}}, "run_times": {"this_property": ["The learned potential PET-OMat, first guess at the structure, which DFT may not use (24 atoms): 16 s on 4 vCPUs (AMD EPYC).", "The learned potential PET-OMat, screening and relaxations of candidate slabs, 6 runs: from 11 s (at most 96 atoms) to 14 min (at most 96 atoms, 11 faces) on 16 vCPUs (AMD EPYC), summing to 34 min.", "r²SCAN+U single point, 14 runs (spin-polarised): from 32 s (72 atoms, 4 k-points, cell with vacuum) to 71 min (168 atoms, 9 k-points, cell with vacuum) on 16 vCPUs, summing to 3.0 h.", "r²SCAN+U single point, 2 runs (spin-polarised, cell with vacuum): 17 min (144 atoms, 36 k-points) and 1.7 h (168 atoms, 25 k-points) on 32 vCPUs.", "r²SCAN+U relaxation in a fixed cell, 9 runs (spin-polarised): from 87 s (24 atoms, 144 k-points, 7 steps) to 40 min (96 atoms, 9 k-points, cell with vacuum, 29 steps) on 16 vCPUs, summing to 2.3 h.", "r²SCAN+U single point with band energies, 4 runs (spin-polarised): from 21 s (24 atoms, 72 k-points, bands at 1 k-point) to 29 min (168 atoms, 9 k-points, bands at 14 k-points, cell with vacuum) on 16 vCPUs, summing to 36 min.", "HSE06 single point with band energies (24 atoms, 45 k-points, bands at 5 k-points, spin-polarised): 2.7 min on 16 vCPUs (Intel Xeon).", "HSE06 single point, out of memory (120 atoms, 4 k-points, spin-polarised, cell with vacuum): 2.3 min on 16 vCPUs (Intel Xeon).", "HSE06 single point (72 atoms, 4 k-points, spin-polarised, cell with vacuum): 2.2 h on 32 vCPUs (AMD EPYC).", "Together these used 238 vCPU-hours.", "These runs were for 3 cuts of its faces together."]}}